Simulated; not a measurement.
{"formula": "In2Te3", "space_group": "Imm2", "property": "infrared spectrum", "method": {"name": "r²SCAN+rVV10, from the harmonic vibrations at Γ and the Born charges, with the response to a field in r²SCAN", "program": "dft", "known_error": "In our tests of r²SCAN on 200 measured infrared and Raman lines of 41 crystals, half of the frequencies were within 1.6% and nine in ten within 7%, soft ones worst, but no intensity was compared with a measurement."}, "notes": ["By symmetry, the optical modes are 2A2, seen in Raman spectra alone; and 4A1 + 2B1 + 4B2, seen in both Raman and infrared spectra.", "Only a few kinds of bond are examined in naming a mode's motion, so it may also stretch others.", "The lines are at their harmonic, transverse frequencies. Stability away from Γ wasn't calculated. Intensities are areas, averaged over directions and for a mole of the formula as it's written. A relative one has the largest as 100, and is null where symmetry forbids the line. Brackets give the direction of the field that is absorbed. Only the main shares of the kinetic energy are given.", "The values leave out spin–orbit coupling.", "The remaining notes are on the crystal's structure and ground state.", "Without spin–orbit coupling, a narrow gap in r²SCAN+rVV10 of a compound of Sb, Te, Hg or Tl can be too wide as well as too narrow."], "caution": "The crystal's structure or ground state is in some doubt; see the notes after the results.", "structure": {"cell": {"a": 4.377, "b": 13.178, "c": 6.247}, "sites": [["In", "4d", 0, 0.16, 0], ["Te", "2a", 0, 0, 0.2784], ["Te", "4d", 0, 0.3502, 0.2085]], "relaxed_in": "r²SCAN+rVV10", "starting_structure": "a calculated one from the Materials Project"}, "values": {"infrared_active_lines": 10, "strongest_line_cm-1": 138, "its_intensity_km_per_mol": 235, "total_intensity_km_per_mol": 694, "highest_polar_longitudinal_frequency_cm-1": 197, "lines": [{"frequency_cm-1": 27, "symmetry": "B1 (∥ a)", "relative_intensity": 3, "raman_active": true, "kinetic_energy": "Te 88%"}, {"frequency_cm-1": 46, "symmetry": "A2", "relative_intensity": null, "raman_active": true, "kinetic_energy": "In 59%, Te 41%"}, {"frequency_cm-1": 64, "symmetry": "B2 (∥ b)", "relative_intensity": 0, "raman_active": true, "kinetic_energy": "Te 63%, In 37%"}, {"frequency_cm-1": 73, "symmetry": "A1 (∥ c)", "relative_intensity": 3, "raman_active": true, "kinetic_energy": "In 51%, Te 49%"}, {"frequency_cm-1": 101, "symmetry": "A1 (∥ c)", "relative_intensity": 0, "raman_active": true, "kinetic_energy": "Te 97%"}, {"frequency_cm-1": 131, "symmetry": "B2 (∥ b)", "relative_intensity": 2, "raman_active": true, "kinetic_energy": "Te 97%"}, {"frequency_cm-1": 138, "symmetry": "B1 (∥ a)", "relative_intensity": 100, "raman_active": true, "kinetic_energy": "In 51%, Te 49%", "motion": "stretches In–Te"}, {"frequency_cm-1": 141, "symmetry": "A2", "relative_intensity": null, "raman_active": true, "kinetic_energy": "Te 59%, In 41%", "motion": "stretches In–Te"}, {"frequency_cm-1": 161, "symmetry": "B2 (∥ b)", "relative_intensity": 40, "raman_active": true, "kinetic_energy": "In 68%, Te 32%", "motion": "stretches In–Te"}, {"frequency_cm-1": 162, "symmetry": "A1 (∥ c)", "relative_intensity": 71, "raman_active": true, "kinetic_energy": "Te 52%, In 48%", "motion": "stretches In–Te"}, {"frequency_cm-1": 183, "symmetry": "B2 (∥ b)", "relative_intensity": 61, "raman_active": true, "kinetic_energy": "In 55%, Te 45%", "motion": "stretches In–Te"}, {"frequency_cm-1": 186, "symmetry": "A1 (∥ c)", "relative_intensity": 15, "raman_active": true, "kinetic_energy": "In 61%, Te 39%", "motion": "stretches In–Te"}]}, "ground_state": {"method": "r²SCAN+rVV10", "program": "dft", "energy_above_hull_meV_per_atom": 9, "magnetic_order": "none"}, "notes_on_the_results": {"notes": ["The Born charges, as means over directions and each element's atoms, are 2.78 for In and −1.86 for Te. A line's dipole needn't follow from the mean Born charges, since their principal values run from −2.60 to −0.64 for Te.", "The remaining notes are on the crystal's structure and ground state.", "The crystal lies 9 meV per atom above another structure of this formula, one from our own calculations in space group Cc."]}, "run_times": {"this_property": ["r²SCAN+rVV10 finite-difference Γ-point phonons with their ground state (5 atoms, 192 k-points): 40 s on 16 vCPUs (AMD EPYC).", "r²SCAN DFPT permittivity and Born charges with their ground state (5 atoms, 192 k-points, further k-points of its own for the field's response): 52 s on 16 vCPUs (AMD EPYC).", "Together these used 25 vCPU-minutes."]}}